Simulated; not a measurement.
{"formula": "K2CeMnO4", "space_group": "P2/m", "property": "refractive index and optical absorption", "method": {"name": "r²SCAN+U by independent particles, moved to HSE06's gap, without excitons, local fields, phonons or spin–orbit coupling", "program": "dft", "known_error": "We have no test on magnets, and in our tests on 54 other crystals with direct gaps over 1.2 eV, it missed the refractive index measured below the gap by 3% on average."}, "notes": ["In a magnet one shift for all transitions is crude, and those within an ion's own shell, which colour many such crystals, are missing. r²SCAN+U misplaces the f levels of Ce, so the transitions from or to them are unreliable.", "The onsets share the error of HSE06's gap. In our tests on eight chalcogenides of divalent manganese, HSE06 missed the measured gap by 0.3 eV on average, and was about 1 eV too narrow in the one oxide.", "The remaining notes are on the crystal's structure and ground state.", "In our tests on oxides of divalent Mn or Ni, the gap in r²SCAN with a U was mostly too narrow, by up to 1.8 eV.", "r²SCAN+U can choose the wrong magnetic order, or give one to a crystal that really has none."], "structure": {"cell": {"a": 5.725, "b": 3.518, "c": 6.457, "beta": 107.45}, "sites": [["K", "1a", 0, 0, 0], ["K", "1e", 0.5, 0.5, 0], ["Ce", "1f", 0, 0.5, 0.5], ["Mn", "1g", 0.5, 0, 0.5], ["O", "2m", 0.2295, 0, 0.6899], ["O", "2n", 0.2634, 0.5, 0.3134]], "relaxed_in": "r²SCAN+U (U = 1 eV on Ce and 1.7 eV on Mn)", "starting_structure": "a calculated one from the Alexandria database"}, "values": {"refractive_index_at_long_wavelengths": 1.91, "electronic_permittivity": 3.64, "refractive_index_at_589_nm": 1.96, "refractive_index_at_589_nm_by_polarisation": {"at 32° from c": 1.84, "along b": 1.98, "at 15° from a": 2.07}, "birefringence_at_long_wavelengths": 0.183, "birefringence_at_589_nm": 0.223, "abbe_number": 18, "onset_of_direct_absorption_at_1_per_μm_eV": 3.01, "onset_above_band_gap_eV": 0.08, "onset_of_direct_absorption_at_10_per_μm_eV": 3.32, "direct_absorption_at_589_nm_per_μm": 0, "efficiency_of_an_ideal_solar_cell_0.5_μm_thick_by_direct_absorption_percent": 4.4}, "ground_state": {"method": "r²SCAN+U", "program": "dft", "energy_above_hull_meV_per_atom": 50, "magnetic_order": "antiferromagnetic"}, "notes_on_the_results": {"notes": ["Every transition is moved up by 1.36 eV, which makes the least direct gap 2.93 eV, as in HSE06. That is also its band gap.", "The transition across r²SCAN+U's least direct gap is forbidden or nearly so: its Kane energy 2|p|²/m is under 0.01 eV. No transition at that point up to 3.0 eV higher has a mean Kane energy of 1 eV.", "Some polarisation reaches 1 per μm at 2.96 eV, and at 3.31 eV all of them do, a spread of 0.35 eV. The first polarisation lies along b and the last nearly perpendicular to the ab plane, 90° apart.", "Up to 10 eV, the mean ε₂, smoothed by 0.1 eV, has peaks of 0.96 at 3.3 eV, 2.7 at 5.7 eV and 2.8 at 7.4 eV.", "Sunlight (AM1.5G) offers 2.3 mA/cm² above the band gap of 2.93 eV, of which a film 500 nm thick on a mirror, with no reflection at its front, absorbs 1.8. With only the radiative loss of a perfect absorber with that gap, a film's efficiency would be 4.4%."]}, "run_times": {"this_property": ["HSE06 single point with band energies (16 atoms, 30 k-points, bands at 8 k-points, spin-polarised): 3.5 min on 16 vCPUs (AMD EPYC).", "r²SCAN+U single point with independent-particle optics, 2 runs (16 atoms, 144 k-points, spin-polarised): 21 s (1 k-point for the optics, 58 empty bands) and 11 min (86 empty bands, k·p interpolation between the k-points) on 16 vCPUs (AMD EPYC).", "Together these used 4.0 vCPU-hours."]}}